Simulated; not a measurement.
{"subject": "Diffusion of B as an interstitial along the coincidence interface of C54 TiSi2(001) with Ta-terminated WC-type TaN(0001)", "series": ["Interstitials diffusing along the coincidence interface of C54 TiSi2(001) with Ta-terminated WC-type TaN(0001), in which the moving element changes", "Diffusion of B as an interstitial along interfaces of TiSi2 (C54), in which the liner or cap changes"], "method": "Plane-wave PAW r²SCAN, at a cutoff of 510 eV, with no spin–orbit coupling, zero-point energy, tunnelling or entropy. The periodic cell has 259 sites and one defect, 12.6 Å from its images. Its size is fixed, as are the atoms at its second interface, 13.0 Å away through the TiSi2 and 11.2 Å on the other side. The perfect crystal's cell has 96 sites, and meshes that are about as dense. A learned potential proposed the defect's forms and the hops between them, some of several atoms at once, from 4.5 Å into the TiSi2, where heights are negative, to 1.0 Å beyond the interface. The guest wasn't tried on the sites of the TaN or inside that, where it may lie lower. An optimiser of ours then relaxed on r²SCAN's forces the forms that might be lowest, and the forms and saddles of the lowest routes, aiming at 0.03 eV/Å, on 4 k-points and with a Gaussian smearing of 0.25 eV. Those runs had no spin. Hops in which atoms pass from site to site in a ring round the cell, or that take an antisite about half its width from the rest of the defect, were left out. Each relaxed hop was traced from end to end, in steps that move no atom by more than about 1 Å, so a short one may have no points but its ends and its top. No frequencies were calculated. Each energy is a single point on 19 k-points, with a search for lower electronic states, extrapolated from a smearing of 0.15 eV. There the program solves a few k-points and interpolates to the rest, and the search's trials take a coarser mesh. The other methods are such single points on r²SCAN's deciding structures, on 19 k-points, scaled to their own volume of TiSi2: PBEsol (480 eV, lengths × 0.996) and RPBE (480 eV, lengths × 1.0114). Lengths, charges and moments are r²SCAN's. A route is a chain of hops that carries B on without end, at least partly along the named direction, and its migration barrier is its highest point over that defect's lowest form. Each migration barrier counts from the lowest state in its own cell, so where the interface binds the mover it can have a higher one than the crystal and still carry more.", "known_errors": "In random cases without a gap, a second search, twice as hard and on another potential, changed the easiest direction's value by 0.03 eV on average (2% of the mean value), and by over 0.1 eV in 4 of 32, and the other direction's by 0.02 eV on average (1% of the mean value), and by over 0.1 eV in 3 of 32. In tests, mostly of metals' grain boundaries, a new search in a cell of about twice the area changed the easiest direction's value by 0.15 eV on average (8% of the mean value), and by over 0.1 eV in 7 of 12, and the other direction's by 0.13 eV on average (6% of the mean value), and by over 0.1 eV in 3 of 11. One ordered boundary or interface at 0 K isn't a real one, which is more disordered and has many routes.", "lab_check": "This sort missed its lab check, of activation energies along wires' interfaces. Differences between liners or caps were off by 0.39 eV, or 128% of their measured size. Real liners and caps are often amorphous, and ours are crystals.", "clean_interface": {"method": "r²SCAN", "surface_cells_of_wire_and_partner": [7, 19], "angle_between_their_shortest_lattice_vectors_deg": 4.2, "wire_strain_percent": 0, "partner_principal_strains_percent": [-1.2, -1.8], "wire_thickness_A": 13.0, "partner_thickness_A": 11.1, "wire_atoms_in_a_full_layer": 21, "wire_atoms_added_at_the_interface": 0, "wires_outer_layers": [{"atoms": 21, "spacing_from_the_partners_first_layer_A": 2.35}], "pairs_across_the_interface": {"Si-N": {"shortest_A": 3.7}, "Si-Ta": {"shortest_A": 2.55, "within_3.37_A": {"pairs_per_nm2": 26.2, "mean_A": 2.8}}, "Ti-N": {"shortest_A": 3.95}, "Ti-Ta": {"shortest_A": 2.62, "within_3.96_A": {"pairs_per_nm2": 21.8, "mean_A": 3.23}}}, "work_of_separation_J_m2": 4.22, "work_of_parting_one_layer_within_the_wire_J_m2": 2.88, "found_by": "learned potentials' searches over translations and the number of the wire's formula units, with the lowest forms relaxed in r²SCAN. The orientation and termination were chosen, and the interface was kept sharp."}, "doubts": ["Some of these results are doubtful; see the notes after them."], "in_the_perfect_crystal": [{"defect": "B as an interstitial", "searched": {"PET-MAD": {"starts": 29, "forms": 2, "paths": 24}, "r²SCAN": {"forms": 1, "paths": 1}}, "forms": [{"form": "A", "B": {"neighbours_A": {"Si": [2.0, 2.0, 2.03, 2.03]}, "next_atom_beyond_those_A": 2.49, "Voronoi_volume_A3": 9.4, "Bader_charge_e": -2.35}, "over_the_lowest_form_eV": {"r²SCAN": 0.0}}], "main_hops": [{"hop": 1, "between_forms": ["A", "A"], "atoms_that_move_A": [["B", 2.4]], "B_at_the_top": {"neighbours_A": {"Si": [1.93, 2.02, 2.3], "Ti": [2.21]}, "next_atom_beyond_those_A": 2.56, "Voronoi_volume_A3": 11.2}, "top_over_its_two_ends_eV": {"r²SCAN": [1.71, 1.71]}, "top_over_the_lowest_form_eV": {"r²SCAN": 1.71}}], "lowest_route_in_any_direction": {"hops_in_a_repeat": 2, "repeat_A": 4.75, "highest_hop": 1, "migration_barrier_eV": {"r²SCAN": 1.71, "PBEsol": 1.75, "RPBE": 1.6}}}], "at_the_interface": [{"defect": "B as an interstitial", "searched": {"PET-MAD": {"starts": 224, "forms": 82, "paths": 617}, "r²SCAN": {"forms": 15, "paths": 9, "further_tops_looked_at": 22}}, "forms": [{"form": "A", "B": {"height_A": -0.37, "neighbours_A": {"Si": [1.94, 1.97], "Ta": [2.2, 2.32, 2.37], "Ti": [2.38, 2.42]}, "next_atom_beyond_those_A": 3.02, "Voronoi_volume_A3": 10.0, "Bader_charge_e": -2.26, "moment_muB": -0.0}, "over_the_lowest_form_eV": {"r²SCAN": 0.0}}, {"form": "B", "B": {"height_A": -0.56, "neighbours_A": {"Si": [1.92, 1.94]}, "next_atom_beyond_those_A": 2.29, "Voronoi_volume_A3": 9.9, "Bader_charge_e": -2.33, "moment_muB": -0.0}, "over_the_lowest_form_eV": {"r²SCAN": 0.06}}, {"form": "C", "B": {"height_A": -0.3, "neighbours_A": {"Si": [1.96, 1.98], "Ta": [2.19, 2.27, 2.43], "Ti": [2.24]}, "next_atom_beyond_those_A": 2.94, "Voronoi_volume_A3": 10.3, "Bader_charge_e": -2.12, "moment_muB": 0.0}, "over_the_lowest_form_eV": {"r²SCAN": 0.25}}, {"form": "D", "B": {"height_A": -0.32, "neighbours_A": {"Si": [1.94, 1.97], "Ta": [2.22, 2.28, 2.39], "Ti": [2.31]}, "next_atom_beyond_those_A": 2.74, "Voronoi_volume_A3": 10.3, "Bader_charge_e": -2.16, "moment_muB": -0.0}, "over_the_lowest_form_eV": {"r²SCAN": 0.38}}, {"form": "E", "B": {"height_A": -2.03, "neighbours_A": {"Si": [2.05, 2.06, 2.09, 2.12], "Ti": [2.4, 2.44, 2.48]}, "next_atom_beyond_those_A": 2.9, "Voronoi_volume_A3": 10.0, "Bader_charge_e": -2.06, "moment_muB": -0.0}, "over_the_lowest_form_eV": {"r²SCAN": 0.4}}, {"form": "F", "B": {"height_A": -0.62, "neighbours_A": {"Si": [1.93, 1.96]}, "next_atom_beyond_those_A": 2.31, "Voronoi_volume_A3": 11.0, "Bader_charge_e": -2.18, "moment_muB": -0.0}, "over_the_lowest_form_eV": {"r²SCAN": 0.5}}, {"form": "G", "B": {"height_A": -0.32, "neighbours_A": {"Si": [1.93, 1.99]}, "next_atom_beyond_those_A": 2.26, "Voronoi_volume_A3": 10.4, "Bader_charge_e": -2.12, "moment_muB": 0.0}, "atoms_between_sites": ["B", "Si"], "host_atoms_well_off_their_sites": 1, "over_the_lowest_form_eV": {"r²SCAN": 0.63}}, {"form": "H", "B": {"height_A": -0.31, "neighbours_A": {"Si": [1.93, 1.96]}, "next_atom_beyond_those_A": 2.2, "Voronoi_volume_A3": 10.2, "Bader_charge_e": -2.32, "moment_muB": -0.0}, "atoms_between_sites": ["B", "Si"], "over_the_lowest_form_eV": {"r²SCAN": 0.68}}, {"form": "I", "B": {"height_A": -0.33, "neighbours_A": {"Si": [1.92, 1.97]}, "next_atom_beyond_those_A": 2.25, "Voronoi_volume_A3": 10.3, "Bader_charge_e": -2.25, "moment_muB": 0.0}, "atoms_between_sites": ["B", "Si"], "host_atoms_well_off_their_sites": 1, "over_the_lowest_form_eV": {"r²SCAN": 0.94}}], "main_hops": [{"hop": 1, "between_forms": ["C", "E"], "atoms_that_move_A": [["B", 1.88]], "B_at_the_top": {"height_A": -1.31, "neighbours_A": {"Si": [2.03, 2.08]}, "next_atom_beyond_those_A": 2.31, "Voronoi_volume_A3": 11.5, "Bader_charge_e": -1.54, "moment_muB": 0.0}, "top_over_its_two_ends_eV": {"r²SCAN": [1.23, 1.07]}, "top_over_the_lowest_form_eV": {"r²SCAN": 1.48}}, {"hop": 2, "between_forms": ["F", "E"], "atoms_that_move_A": [["B", 2.59], ["Si", 1.06]], "B_at_the_top": {"height_A": -1.56, "neighbours_A": {"Si": [1.97, 2.29, 2.31, 2.38, 2.55], "Ti": [2.2, 2.22], "Ta": [2.6]}, "next_atom_beyond_those_A": 3.21, "Voronoi_volume_A3": 10.3, "Bader_charge_e": -1.51, "moment_muB": -0.0}, "top_over_its_two_ends_eV": {"r²SCAN": [1.15, 1.25]}, "top_over_the_lowest_form_eV": {"r²SCAN": 1.65}}, {"hop": 3, "between_forms": ["H", "G"], "atoms_that_move_A": [["B", 1.99], ["Si", 1.01]], "B_at_the_top": {"height_A": -0.37, "neighbours_A": {"Si": [1.94, 2.24, 2.51], "Ta": [2.13, 2.34], "Ti": [2.15]}, "next_atom_beyond_those_A": 2.71, "Voronoi_volume_A3": 10.5, "Bader_charge_e": -1.7, "moment_muB": 0.0}, "top_over_its_two_ends_eV": {"r²SCAN": [0.99, 1.04]}, "top_over_the_lowest_form_eV": {"r²SCAN": 1.67}}, {"hop": 4, "between_forms": ["D", "I"], "atoms_that_move_A": [["B", 1.9], ["Si", 1.05]], "B_at_the_top": {"height_A": -0.41, "neighbours_A": {"Si": [1.93, 2.16], "Ta": [2.14, 2.4], "Ti": [2.17]}, "next_atom_beyond_those_A": 2.66, "Voronoi_volume_A3": 10.6, "Bader_charge_e": -1.81, "moment_muB": 0.0}, "top_over_its_two_ends_eV": {"r²SCAN": [1.41, 0.85]}, "top_over_the_lowest_form_eV": {"r²SCAN": 1.79}}], "lowest_route_along_[110]": {"hops_in_a_repeat": 9, "repeat_A": {"[110]": 2.32, "the normal to [110]": 12.4}, "highest_hop": 4, "migration_barrier_eV": {"r²SCAN": 1.79, "PBEsol": 1.76, "RPBE": 1.67}}, "lowest_route_along_the_normal_to_[110]": {"hops_in_a_repeat": 9, "repeat_A": {"[110]": 2.32, "the normal to [110]": 12.4}, "highest_hop": 4, "migration_barrier_eV": {"r²SCAN": 1.79, "PBEsol": 1.76, "RPBE": 1.67}}}], "result": {"in the perfect crystal": {"migration_barrier_eV": {"r²SCAN": 1.71, "PBEsol": 1.75, "RPBE": 1.6}}, "along [110]": {"migration_barrier_eV": {"r²SCAN": 1.79, "PBEsol": 1.76, "RPBE": 1.67}}, "along the normal to [110]": {"migration_barrier_eV": {"r²SCAN": 1.79, "PBEsol": 1.76, "RPBE": 1.67}}, "segregation_energy_eV_negative_if_bound": {"r²SCAN": -1.02, "PBEsol": -1.05, "RPBE": -1.06}, "easiest_top_over_the_lowest_state_in_the_perfect_crystal_eV": {"r²SCAN": 0.77, "PBEsol": 0.71, "RPBE": 0.61}, "easiest_direction_less_the_perfect_crystal_eV": {"r²SCAN": 0.08, "PBEsol": 0.01, "RPBE": 0.07}, "agreement": "In r²SCAN and RPBE the migration barrier is higher along the interface. In PBEsol the difference is within 0.05 eV of zero. They span 0.07 eV, or 88% of the largest.", "with_the_segregation_energy_counted": {"about": "That difference plus the segregation energy is the change in the activation energy of the flux that this defect carries, while it's dilute and in equilibrium with the perfect crystal. A strongly bound one soon fills its sites, and then gains less. Another defect may carry more.", "easiest_direction_less_the_perfect_crystal_eV": {"r²SCAN": -0.94, "PBEsol": -1.04, "RPBE": -0.99}, "agreement": "The methods agree on the sign. In r²SCAN, PBEsol and RPBE that flux has a lower activation energy along the interface. They span 0.10 eV, or 10% of the largest."}, "log10_rates": {"about": "The common logarithm of (kT/h) exp(−E/kT), per second, with that migration barrier as E. The prefactor is assumed, and entropies and correlation are left out, so it may be off by a few powers of ten. It's for a defect that is already there.", "at_100_C": {"easiest direction": {"r²SCAN": -11.3, "PBEsol": -10.9, "RPBE": -9.7, "spread": 1.6}, "perfect crystal": {"r²SCAN": -10.2, "PBEsol": -10.7, "RPBE": -8.7, "spread": 2.0}}, "at_400_C": {"easiest direction": {"r²SCAN": -0.3, "PBEsol": -0.0, "RPBE": 0.6, "spread": 0.9}, "perfect crystal": {"r²SCAN": 0.3, "PBEsol": 0.0, "RPBE": 1.2, "spread": 1.2}}}}, "structures": {"of": "B as an interstitial, at the interface, relaxed in r²SCAN", "cell_A": [[11.873, 4.1324, 0.0], [2.3153, 12.3972, 0.0], [0.4343, 0.3208, 24.1686]], "interface_at_z_A": 12.08, "symbols": "Ti Si Si Ti Si Si Ti Si Si Ti Si Si Ti Si Si Ti Si Si Ti Si Si N N N N N N N N N N N N N N N N N N N Ta Ta Ta Ta Ta Ta Ta Ta Ta Ta Ta Ta Ta Ta Ta Ta Ta Ta Ta Ti Si Si Ti Si Si Ti Si Si Ti Si Si Ti Si Si Ti Si Si Ti Si Si Ti Si Si Ti Si Si Ti Si Si Ti Si Si Ti Si Si Ti Si Si Ti Si Si Ti Si Si Ti Si Si Ti Si Si Ti Si Si Ti Si Si Ti Si Si Ti Si Si Ti Si Si Ti Si Si Ti Si Si Ti Si Si Ti Si Si Ti Si Si Ti Si Si Ti Si Si Ti Si Si Ti Si Si Ti Si Si Ti Si Si Ti Si Si Ti Si Si Ta Ta Ta Ta Ta Ta Ta Ta Ta Ta Ta Ta Ta Ta Ta Ta Ta Ta Ta N N N N N N N N N N N N N N N N N N N Ta Ta Ta Ta Ta Ta Ta Ta Ta Ta Ta Ta Ta Ta Ta Ta Ta Ta Ta N N N N N N N N N N N N N N N N N N N Ta Ta Ta Ta Ta Ta Ta Ta Ta Ta Ta Ta Ta Ta Ta Ta Ta Ta Ta B", "lowest_form_A": [[2.33, 12.21, 0.25], [2.21, 9.55, 0.19], [5.03, 10.94, 24.16], [2.36, 3.86, 0.28], [2.34, 1.17, 0.48], [4.65, 2.37, 0.06], [7.1, 4.07, 0.21], [9.69, 13.97, 24.17], [11.64, 14.68, 0.18], [4.45, 7.8, 0.21], [4.65, 5.15, 0.07], [6.91, 6.72, 0.06], [9.18, 8.05, 0.25], [9.68, 5.18, 0.04], [11.97, 6.69, 0.05], [6.93, 12.13, 0.25], [6.89, 9.52, 0.03], [9.19, 10.7, 0.47], [11.47, 12.01, 0.26], [11.53, 9.24, 0.04], [1.86, 6.78, 0.02], [4.45, 2.2, 20.54], [9.67, 14.34, 20.48], [6.08, 4.59, 20.5], [4.84, 7.21, 20.48], [8.96, 4.38, 20.5], [7.69, 6.99, 20.48], [6.47, 9.6, 20.47], [14.16, 16.54, 20.51], [10.56, 6.76, 20.51], [9.32, 9.38, 20.54], [8.06, 11.98, 20.53], [1.58, 2.39, 20.55], [12.2, 9.17, 20.5], [10.94, 11.77, 20.55], [3.2, 4.79, 20.52], [1.98, 7.4, 20.51], [12.56, 14.17, 20.53], [3.54, 9.81, 20.48], [5.16, 12.2, 20.52], [2.96, 1.46, 22.1], [8.16, 13.65, 21.95], [4.6, 3.89, 22.01], [3.4, 6.44, 21.97], [7.45, 3.58, 21.88], [6.2, 6.26, 21.99], [4.95, 8.91, 21.86], [12.64, 15.89, 22.02], [8.99, 6.06, 21.97], [7.8, 8.62, 21.98], [6.56, 11.26, 21.94], [11.89, 5.79, 21.98], [10.73, 8.45, 21.97], [9.44, 11.04, 22.1], [1.68, 4.06, 21.97], [12.37, 10.84, 21.98], [11.09, 13.46, 21.98], [2.1, 9.03, 22.01], [3.63, 11.43, 21.97], [12.86, 14.18, 2.37], [3.29, 8.65, 2.29], [3.42, 11.45, 2.37], [1.02, 1.82, 2.39], [5.76, 12.78, 2.42], [3.48, 3.14, 2.38], [8.13, 14.19, 2.31], [10.43, 12.79, 2.4], [8.24, 3.18, 2.3], [3.35, 5.91, 2.21], [5.74, 4.51, 2.28], [5.79, 7.31, 2.28], [8.18, 5.92, 2.21], [10.54, 4.5, 2.31], [10.56, 7.29, 2.26], [5.72, 10.04, 2.28], [8.05, 8.69, 2.36], [8.09, 11.46, 2.42], [10.51, 10.02, 2.39], [0.97, 4.54, 2.29], [12.85, 11.47, 2.32], [3.36, 10.02, 4.44], [3.42, 7.28, 4.42], [5.7, 8.63, 4.42], [3.42, 1.79, 4.52], [5.76, 11.4, 4.47], [8.08, 12.82, 4.5], [10.48, 14.21, 4.48], [10.51, 11.43, 4.49], [12.83, 12.79, 4.47], [5.77, 5.9, 4.43], [5.84, 3.19, 4.47], [8.12, 4.54, 4.43], [10.54, 5.91, 4.43], [12.88, 15.57, 4.47], [1.01, 0.39, 4.48], [8.11, 10.04, 4.49], [8.19, 7.28, 4.42], [10.47, 8.62, 4.48], [12.88, 10.04, 4.46], [1.06, 3.21, 4.5], [3.36, 4.54, 4.45], [2.18, 7.93, 6.56], [4.52, 6.54, 6.57], [4.57, 9.31, 6.53], [4.55, 12.11, 6.57], [6.91, 10.74, 6.58], [6.97, 13.52, 6.63], [9.3, 12.13, 6.6], [11.66, 10.7, 6.58], [11.7, 13.49, 6.58], [4.58, 3.83, 6.61], [6.93, 2.47, 6.64], [7.0, 5.2, 6.6], [9.35, 3.84, 6.61], [2.15, 10.7, 6.56], [11.75, 5.26, 6.58], [6.93, 7.95, 6.54], [9.28, 6.54, 6.56], [9.34, 9.36, 6.59], [11.68, 7.97, 6.62], [2.16, 2.47, 6.64], [2.23, 5.2, 6.62], [4.57, 7.93, 8.68], [4.63, 5.24, 8.76], [6.88, 6.59, 8.68], [6.95, 12.11, 8.76], [6.92, 9.38, 8.63], [9.23, 10.7, 8.68], [11.66, 12.1, 8.68], [11.66, 9.38, 8.75], [2.11, 6.56, 8.73], [7.01, 3.83, 8.85], [9.38, 13.5, 8.76], [11.7, 14.81, 8.76], [14.03, 16.25, 8.66], [2.27, 9.33, 8.64], [4.56, 10.64, 8.61], [9.33, 7.93, 8.67], [9.39, 5.2, 8.79], [11.67, 6.59, 8.79], [2.18, 3.83, 8.84], [2.31, 1.09, 8.69], [4.58, 2.44, 8.79], [3.22, 5.62, 10.84], [5.74, 4.63, 11.01], [5.86, 7.48, 11.01], [5.69, 10.04, 10.82], [8.04, 8.64, 10.59], [8.06, 11.51, 11.07], [10.3, 9.94, 10.82], [12.53, 8.78, 11.06], [12.82, 11.54, 10.84], [8.24, 14.37, 10.86], [10.43, 12.6, 10.9], [8.51, 3.05, 11.03], [13.12, 14.25, 10.81], [3.4, 8.17, 10.97], [3.53, 11.54, 10.56], [8.02, 5.96, 10.8], [10.75, 4.62, 11.01], [10.35, 7.17, 11.03], [1.18, 1.72, 10.81], [5.79, 12.67, 11.01], [3.47, 3.02, 11.0], [3.0, 1.51, 13.25], [8.16, 13.6, 13.38], [4.58, 3.87, 13.25], [3.33, 6.52, 13.35], [7.38, 3.68, 13.26], [6.18, 6.23, 13.25], [4.92, 8.89, 13.28], [12.57, 15.81, 13.26], [9.11, 6.07, 13.27], [7.82, 8.66, 13.14], [6.56, 11.27, 13.3], [11.93, 5.83, 13.28], [10.75, 8.45, 13.27], [9.48, 11.08, 13.27], [1.78, 4.05, 13.28], [12.35, 10.78, 13.24], [11.03, 13.5, 13.22], [2.03, 9.07, 13.3], [3.66, 11.54, 13.23], [4.47, 2.2, 14.76], [9.66, 14.39, 14.74], [6.07, 4.6, 14.75], [4.84, 7.21, 14.76], [8.94, 4.38, 14.73], [7.7, 6.99, 14.69], [6.44, 9.6, 14.71], [14.14, 16.56, 14.72], [10.58, 6.79, 14.75], [9.33, 9.38, 14.69], [8.06, 11.96, 14.77], [1.59, 2.4, 14.74], [12.24, 9.14, 14.74], [10.95, 11.78, 14.72], [3.22, 4.82, 14.76], [1.93, 7.41, 14.77], [12.55, 14.16, 14.74], [3.54, 9.83, 14.74], [5.16, 12.22, 14.73], [2.97, 1.47, 16.18], [8.17, 13.65, 16.19], [4.58, 3.86, 16.18], [3.32, 6.48, 16.19], [7.46, 3.65, 16.17], [6.21, 6.27, 16.16], [4.94, 8.88, 16.16], [12.65, 15.83, 16.17], [9.08, 6.05, 16.16], [7.82, 8.65, 16.14], [6.55, 11.26, 16.18], [11.96, 5.82, 16.17], [10.7, 8.44, 16.17], [9.44, 11.04, 16.18], [1.71, 4.08, 16.18], [12.32, 10.82, 16.17], [11.05, 13.43, 16.17], [2.05, 9.09, 16.18], [3.66, 11.49, 16.16], [4.46, 2.19, 17.64], [9.67, 14.37, 17.62], [6.08, 4.59, 17.62], [4.83, 7.2, 17.62], [8.96, 4.37, 17.62], [7.7, 6.99, 17.61], [6.44, 9.59, 17.61], [14.16, 16.55, 17.62], [10.58, 6.77, 17.62], [9.32, 9.38, 17.62], [8.06, 11.98, 17.63], [1.59, 2.41, 17.64], [12.2, 9.16, 17.63], [10.94, 11.76, 17.63], [3.21, 4.8, 17.63], [1.94, 7.42, 17.63], [12.55, 14.16, 17.62], [3.55, 9.82, 17.61], [5.17, 12.21, 17.63], [2.96, 1.47, 19.1], [8.17, 13.64, 19.08], [4.58, 3.86, 19.08], [3.33, 6.47, 19.08], [7.47, 3.64, 19.06], [6.2, 6.26, 19.06], [4.94, 8.87, 19.05], [12.66, 15.82, 19.08], [9.08, 6.04, 19.07], [7.82, 8.66, 19.06], [6.56, 11.26, 19.07], [11.96, 5.82, 19.08], [10.7, 8.44, 19.08], [9.44, 11.04, 19.1], [1.7, 4.08, 19.08], [12.32, 10.82, 19.08], [11.05, 13.43, 19.08], [2.06, 9.08, 19.08], [3.67, 11.48, 19.07], [15.36, 14.08, 11.72]], "top_of_the_easiest_route_A": [[2.33, 12.21, 0.25], [2.21, 9.55, 0.19], [5.03, 10.94, 24.16], [2.36, 3.86, 0.28], [2.34, 1.17, 0.48], [4.65, 2.37, 0.06], [7.1, 4.07, 0.21], [9.69, 13.97, 24.17], [11.64, 14.68, 0.18], [4.45, 7.8, 0.21], [4.65, 5.15, 0.07], [6.91, 6.72, 0.06], [9.18, 8.05, 0.25], [9.68, 5.18, 0.04], [11.97, 6.69, 0.05], [6.93, 12.13, 0.25], [6.89, 9.52, 0.03], [9.19, 10.7, 0.47], [11.47, 12.01, 0.26], [11.53, 9.24, 0.04], [1.86, 6.78, 0.02], [4.45, 2.2, 20.54], [9.67, 14.34, 20.48], [6.08, 4.59, 20.5], [4.84, 7.21, 20.48], [8.96, 4.38, 20.5], [7.69, 6.99, 20.48], [6.47, 9.6, 20.47], [14.16, 16.54, 20.51], [10.56, 6.76, 20.51], [9.32, 9.38, 20.54], [8.06, 11.98, 20.53], [1.58, 2.39, 20.55], [12.2, 9.17, 20.5], [10.94, 11.77, 20.55], [3.2, 4.79, 20.52], [1.98, 7.4, 20.51], [12.56, 14.17, 20.53], [3.54, 9.81, 20.48], [5.16, 12.2, 20.52], [2.96, 1.46, 22.1], [8.16, 13.65, 21.95], [4.6, 3.89, 22.01], [3.4, 6.44, 21.97], [7.45, 3.58, 21.88], [6.2, 6.26, 21.99], [4.95, 8.91, 21.86], [12.64, 15.89, 22.02], [8.99, 6.06, 21.97], [7.8, 8.62, 21.98], [6.56, 11.26, 21.94], [11.89, 5.79, 21.98], [10.73, 8.45, 21.97], [9.44, 11.04, 22.1], [1.68, 4.06, 21.97], [12.37, 10.84, 21.98], [11.09, 13.46, 21.98], [2.1, 9.03, 22.01], [3.63, 11.43, 21.97], [12.87, 14.18, 2.37], [3.3, 8.65, 2.29], [3.43, 11.44, 2.37], [1.03, 1.82, 2.39], [5.77, 12.78, 2.42], [3.49, 3.14, 2.38], [8.14, 14.19, 2.31], [10.44, 12.79, 2.41], [8.25, 3.17, 2.3], [3.36, 5.91, 2.21], [5.75, 4.51, 2.29], [5.8, 7.31, 2.28], [8.19, 5.92, 2.2], [10.54, 4.5, 2.31], [10.57, 7.29, 2.26], [5.73, 10.04, 2.28], [8.06, 8.69, 2.36], [8.1, 11.46, 2.42], [10.51, 10.02, 2.39], [0.98, 4.54, 2.3], [12.86, 11.46, 2.32], [3.39, 10.02, 4.44], [3.45, 7.27, 4.42], [5.74, 8.62, 4.41], [3.44, 1.79, 4.52], [5.79, 11.4, 4.47], [8.11, 12.82, 4.51], [10.51, 14.21, 4.48], [10.54, 11.43, 4.49], [12.86, 12.79, 4.47], [5.8, 5.9, 4.43], [5.86, 3.19, 4.47], [8.14, 4.54, 4.42], [10.56, 5.91, 4.42], [12.91, 15.57, 4.46], [1.04, 0.38, 4.47], [8.14, 10.03, 4.49], [8.22, 7.28, 4.41], [10.5, 8.61, 4.48], [12.91, 10.04, 4.46], [1.09, 3.21, 4.5], [3.38, 4.53, 4.45], [2.22, 7.92, 6.57], [4.55, 6.54, 6.58], [4.61, 9.27, 6.52], [4.59, 12.1, 6.55], [6.94, 10.73, 6.58], [7.0, 13.51, 6.64], [9.34, 12.12, 6.61], [11.69, 10.7, 6.59], [11.73, 13.48, 6.58], [4.61, 3.83, 6.62], [6.96, 2.46, 6.64], [7.02, 5.21, 6.59], [9.38, 3.83, 6.59], [2.19, 10.69, 6.54], [11.78, 5.25, 6.56], [6.97, 7.95, 6.53], [9.32, 6.52, 6.56], [9.38, 9.35, 6.59], [11.71, 7.95, 6.63], [2.2, 2.47, 6.64], [2.26, 5.19, 6.62], [4.59, 7.94, 8.75], [4.67, 5.23, 8.76], [6.91, 6.6, 8.66], [7.0, 12.1, 8.77], [7.0, 9.35, 8.63], [9.3, 10.7, 8.68], [11.74, 12.09, 8.7], [11.72, 9.37, 8.76], [2.17, 6.54, 8.74], [7.05, 3.85, 8.85], [9.43, 13.48, 8.78], [11.75, 14.84, 8.74], [14.15, 16.21, 8.63], [2.29, 9.34, 8.64], [4.7, 10.62, 8.55], [9.38, 7.91, 8.68], [9.45, 5.21, 8.76], [11.7, 6.53, 8.79], [2.22, 3.82, 8.85], [2.36, 1.07, 8.68], [4.62, 2.44, 8.79], [3.37, 5.71, 10.85], [5.79, 4.61, 11.02], [5.72, 7.42, 11.02], [5.83, 10.02, 10.81], [8.07, 8.58, 10.61], [8.11, 11.54, 11.08], [10.32, 9.91, 10.82], [12.63, 8.87, 11.07], [13.02, 11.52, 10.86], [8.29, 14.36, 10.86], [10.54, 12.57, 10.9], [8.49, 2.99, 10.99], [13.04, 14.12, 10.79], [3.45, 8.56, 11.07], [3.71, 11.31, 10.51], [8.01, 5.97, 10.81], [11.34, 4.16, 11.03], [10.46, 7.15, 11.02], [1.25, 1.75, 10.8], [5.87, 12.68, 11.04], [3.5, 3.07, 10.99], [2.98, 1.5, 13.23], [8.14, 13.6, 13.37], [4.59, 3.87, 13.25], [3.31, 6.51, 13.37], [7.37, 3.68, 13.25], [6.16, 6.24, 13.25], [4.93, 8.87, 13.29], [12.58, 15.82, 13.24], [9.03, 6.15, 13.4], [7.81, 8.68, 13.15], [6.54, 11.27, 13.3], [11.89, 5.82, 13.25], [10.75, 8.48, 13.27], [9.48, 11.1, 13.26], [1.78, 4.04, 13.28], [12.34, 10.79, 13.24], [11.02, 13.52, 13.22], [2.02, 9.04, 13.27], [3.63, 11.48, 13.1], [4.46, 2.2, 14.75], [9.65, 14.4, 14.74], [6.06, 4.6, 14.75], [4.83, 7.21, 14.76], [8.93, 4.4, 14.74], [7.65, 7.02, 14.76], [6.43, 9.6, 14.72], [14.13, 16.55, 14.69], [10.58, 6.79, 14.77], [9.32, 9.4, 14.7], [8.05, 11.96, 14.77], [1.56, 2.4, 14.72], [12.23, 9.15, 14.74], [10.94, 11.79, 14.72], [3.21, 4.82, 14.76], [1.92, 7.42, 14.77], [12.54, 14.16, 14.72], [3.54, 9.83, 14.7], [5.14, 12.21, 14.7], [2.96, 1.47, 16.17], [8.16, 13.65, 16.19], [4.57, 3.86, 16.18], [3.31, 6.48, 16.19], [7.46, 3.66, 16.17], [6.19, 6.27, 16.18], [4.93, 8.88, 16.16], [12.65, 15.83, 16.16], [9.07, 6.06, 16.2], [7.81, 8.67, 16.16], [6.54, 11.26, 16.17], [11.95, 5.82, 16.17], [10.7, 8.44, 16.18], [9.43, 11.05, 16.18], [1.7, 4.08, 16.18], [12.31, 10.83, 16.18], [11.04, 13.44, 16.17], [2.05, 9.1, 16.17], [3.66, 11.48, 16.14], [4.46, 2.19, 17.64], [9.66, 14.38, 17.62], [6.08, 4.59, 17.62], [4.82, 7.21, 17.62], [8.96, 4.37, 17.62], [7.69, 7.0, 17.62], [6.44, 9.6, 17.61], [14.15, 16.55, 17.61], [10.58, 6.77, 17.63], [9.32, 9.38, 17.62], [8.05, 11.98, 17.63], [1.58, 2.41, 17.63], [12.2, 9.16, 17.63], [10.93, 11.77, 17.63], [3.2, 4.8, 17.63], [1.94, 7.42, 17.63], [12.54, 14.16, 17.62], [3.55, 9.82, 17.61], [5.16, 12.21, 17.62], [2.96, 1.47, 19.1], [8.16, 13.65, 19.08], [4.58, 3.86, 19.08], [3.32, 6.47, 19.08], [7.46, 3.64, 19.06], [6.2, 6.26, 19.07], [4.94, 8.87, 19.05], [12.66, 15.82, 19.07], [9.08, 6.04, 19.07], [7.82, 8.66, 19.06], [6.55, 11.26, 19.07], [11.95, 5.82, 19.08], [10.7, 8.44, 19.08], [9.44, 11.04, 19.1], [1.7, 4.08, 19.08], [12.32, 10.82, 19.08], [11.05, 13.43, 19.08], [2.06, 9.09, 19.07], [3.66, 11.48, 19.06], [9.84, 5.18, 11.67]]}, "notes_on_the_results": {"doubts": ["For B as an interstitial, at the interface: in r²SCAN, the cell without the defect is magnetic, which may be an artefact.", "For B as an interstitial, at the interface: the final single point at its highest point along [110] is magnetic, which lowers it by 0.06 eV in r²SCAN, and it wasn't relaxed in that state.", "For B as an interstitial, at the interface: the final single point at its highest point along the normal to [110] is magnetic, which lowers it by 0.06 eV in r²SCAN, and it wasn't relaxed in that state."]}, "run_times": ["search for forms and paths on the learned potential PET-MAD (260 atoms): 10,152 s on 16 vCPUs (AMD EPYC).", "r²SCAN relaxations of forms, paths and saddles in the DFT code, 17 runs (260 atoms): 24 to 247 s each on one H100.", "force constants on the learned potential PET-MAD, from which DFT's optimiser starts, 10 runs (260 atoms): 120 to 464 s each on 8 vCPUs (AMD EPYC, Intel Xeon).", "search for forms and paths on the learned potential PET-MAD, 13 runs (97 to 260 atoms): 2 to 3,948 s each on 8 vCPUs (AMD EPYC, Intel Xeon).", "r²SCAN single point, with a search for lower electronic states, in the DFT code, 13 runs (260 atoms): 178 to 234 s each on one H100.", "PBEsol stresses of the perfect crystal, for its lattice, in the DFT code (6 atoms): 76 s on 16 vCPUs (AMD EPYC).", "PBEsol single point, with a search for lower electronic states, in the DFT code, 3 runs (260 atoms): 56 to 61 s each on one H100.", "RPBE stresses of the perfect crystal, for its lattice, in the DFT code (6 atoms): 59 s on 16 vCPUs (AMD EPYC).", "RPBE single point, with a search for lower electronic states, in the DFT code, 3 runs (260 atoms): 72 to 87 s each on one H100.", "r²SCAN single point, with a search for lower electronic states, in the DFT code (259 atoms): 185 s on one H200.", "PBEsol single point, with a search for lower electronic states, in the DFT code (259 atoms): 52 s on one H200.", "RPBE single point, with a search for lower electronic states, in the DFT code (259 atoms): 74 s on one H200.", "r²SCAN relaxations of forms, paths and saddles in the DFT code, 2 runs (97 atoms): 260 to 616 s each on 8 vCPUs (AMD EPYC 9755).", "r²SCAN single point, with a search for lower electronic states, in the DFT code, 3 runs (96 to 97 atoms): 461 to 717 s each on 8 vCPUs (AMD EPYC, AMD EPYC 9755).", "PBEsol single point, with a search for lower electronic states, in the DFT code, 3 runs (96 to 97 atoms): 241 to 317 s each on 8 vCPUs (AMD EPYC, AMD EPYC 9755).", "RPBE single point, with a search for lower electronic states, in the DFT code, 3 runs (96 to 97 atoms): 206 to 404 s each on 8 vCPUs (AMD EPYC, AMD EPYC 9755)."]}